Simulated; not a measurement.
{"formula": "Sr2Mg3H10", "space_group": "C2/m", "property": "Seebeck coefficient against doping and temperature", "of": {"carriers": "electrons"}, "method": {"name": "Boltzmann equation at a constant relaxation time, on r²SCAN's bands with spin–orbit coupling", "program": "The DFT code and BoltzTraP2 26.3.1", "known_error": "In our only tests with gaps over 1 eV in r²SCAN, on three oxides and TiCoSb, whose gaps reach 2.2 eV, it fell short of all 14 measured coefficients, typically by a third. Our checks add no k-points between the lines that a note describes, so a value can occasionally be off by several times what they show, above all where many bands cross near an edge, as in a supercell."}, "notes": ["Each mass is that of one parabolic band with as many electrons and the same conductivity or Seebeck coefficient.", "The values without an axis are for grains of all orientations side by side. In so low a symmetry the axes are the conductivity's principal ones, which are found anew at each doping and temperature.", "While one sign of carrier conducts, the coefficient depends on how the relaxation time changes with energy, and not on its length. The second set of values has scattering in proportion to the density of states, which in doped crystals missed measurements by more, nearly always falling short, and sometimes had the wrong sign.", "The highest power factor is sought among the dopings of 10¹⁷ to 10²¹ per cm³ that give the coefficient the carriers' own sign, and leave the Fermi level within 0.5 eV of the gap.", "Doping only moves the Fermi level in the static crystal's bands, which is crude at 10²¹ per cm³. Phonon drag and polarons are left out, and whether the crystal can be so doped or so heated isn't calculated.", "The remaining notes are on the crystal's structure and ground state.", "The gap in r²SCAN is typically 20 to 30% too narrow, by our tests."], "values": {"net_doping_per_cm3": [1e+18, 1e+19, 1e+20, 1e+21], "seebeck_coefficient_microvolt_per_K": {"300 K": [-514, -319, -137, -36], "600 K": [-596, -398, -205, -66], "900 K": [-644, -446, -252, -89]}, "seebeck_coefficient_with_scattering_by_density_of_states_microvolt_per_K": {"300 K": [-451, -261, -114, -6], "600 K": [-554, -357, -171, -16], "900 K": [-598, -401, -206, -32]}, "seebeck_coefficient_by_axis_microvolt_per_K": {"best conducting": {"300 K": [-519, -323, -140, -32], "600 K": [-597, -399, -205, -59], "900 K": [-642, -444, -248, -81]}, "second": {"300 K": [-524, -328, -141, -30], "600 K": [-598, -400, -204, -57], "900 K": [-641, -443, -247, -79]}, "third": {"300 K": [-470, -274, -102, -71], "600 K": [-579, -383, -206, -116], "900 K": [-671, -474, -289, -141]}}, "conductivity_over_relaxation_time_1e18_per_ohm_m_s": {"300 K": [0.039, 0.38, 3.7, 30], "600 K": [0.036, 0.36, 3.5, 29], "900 K": [0.033, 0.33, 3.2, 26]}, "conductivity_over_relaxation_time_by_axis_1e18_per_ohm_m_s": {"best conducting": {"300 K": [0.063, 0.63, 6.2, 49], "600 K": [0.06, 0.6, 5.9, 46], "900 K": [0.055, 0.55, 5.4, 42]}, "second": {"300 K": [0.038, 0.38, 3.9, 29], "600 K": [0.037, 0.37, 3.7, 28], "900 K": [0.034, 0.34, 3.3, 26]}, "third": {"300 K": [0.014, 0.14, 0.99, 11], "600 K": [0.01, 0.099, 0.89, 11], "900 K": [0.0095, 0.095, 0.93, 11]}}, "fermi_level_above_the_conduction_band_bottom_eV": {"300 K": [-0.08, -0.02, 0.06, 0.31], "600 K": [-0.23, -0.11, 0.03, 0.29], "900 K": [-0.4, -0.21, -0.02, 0.27]}, "conductivity_mass_in_electron_masses": {"300 K": [0.73, 0.73, 0.76, 0.95], "600 K": [0.79, 0.79, 0.81, 0.99], "900 K": [0.85, 0.85, 0.87, 1.1]}, "seebeck_mass_in_electron_masses": {"300 K": [1.2, 1.2, 1.2, 1.2], "600 K": [1.1, 1.1, 1.1, 1.1], "900 K": [1.1, 1.1, 1.1, 1.1]}, "highest_power_factor_over_relaxation_time_1e10_W_per_m_K2_s": {"300 K": 7.0, "600 K": 15, "900 K": 26}, "doping_at_that_power_factor_per_cm3": {"300 K": 8e+19, "600 K": 2e+20, "900 K": 4e+20}, "seebeck_coefficient_at_that_power_factor_microvolt_per_K": {"300 K": -154, "600 K": -157, "900 K": -154}, "gap_of_these_bands_eV": 3.44}, "structure": {"cell": {"a": 17.508, "b": 5.68, "c": 7.419, "beta": 111.31}, "sites": [["Sr", "4i", 0.1161, 0, 0.7211], ["Sr", "4i", 0.2196, 0, 0.3145], ["Mg", "4g", 0, 0.2428, 0], ["Mg", "4i", 0.3251, 0, 0.9805], ["Mg", "4i", 0.4247, 0, 0.5515], ["H", "4e", 0.25, 0.25, 0], ["H", "4h", 0, 0.2695, 0.5], ["H", "4i", 0.0157, 0, 0.1886], ["H", "4i", 0.262, 0, 0.7124], ["H", "4i", 0.3645, 0, 0.2574], ["H", "4i", 0.4791, 0, 0.8224], ["H", "8j", 0.1134, 0.2291, 0.0277], ["H", "8j", 0.1534, 0.2561, 0.4825]], "relaxed_in": "r²SCAN", "starting_structure": "a calculated one from the Materials Project"}, "ground_state": {"method": "r²SCAN", "program": "dft", "energy_above_hull_meV_per_atom": 1, "magnetic_order": "none"}, "notes_on_the_results": {"notes": ["The bands have a gap of 3.44 eV, against a gap of 3.44 eV without spin–orbit coupling.", "Within 0.3 eV of their bottom, the conduction bands have minima at the zone-boundary point k = (0, 0, 0.5) (one valley), at the zone-boundary point k = (1, 0, −0.5) (one valley, 0.02 eV higher) and at a point near k = (0.99, 0.43, 0) (2 valleys, 0.23 eV higher). Here k is in the reciprocal axes of the conventional cell. Valleys with a barrier of under 15 meV between them count as one. Where two bands cross, the interpolation can make the crossing look like a valley.", "The sums count the calculated bands' states within 1.2 eV of the band edges, with BoltzTraP2's limit on the Fermi function's argument (fd._FD_XMAX) set to 60. For the second set, our script finds the mean squared velocity at each energy in bins of 0.005 meV, on up to eight randomly shifted k-meshes.", "BoltzTraP2 interpolated the bands from 711 k-points that symmetry leaves distinct, and misses further points near the edges by about 1 meV. The crystal's lattice planes lie up to 8.2 Å apart, so each k-point near a band edge was put on a line of 16 across the zone, at right angles to those planes. As a check, the sums were repeated with lines of half as many, and with a Fourier series that is smoother from one line to the next, each time with other random shifts. That changes the given tables of Seebeck coefficients and conductivities by 5% or less, with a coefficient's size taken as at least 86 μV/K and at most 500."]}, "run_times": {"this_property": ["r²SCAN+SOC single point with band energies, 3 runs (30 atoms, 36 k-points): from 23 s (bands at 36 k-points) to 53 s (bands at 124 k-points) on 16 vCPUs (AMD EPYC), summing to 2.0 min.", "r²SCAN+SOC single point with band energies, 2 runs (30 atoms, 36 k-points, bands at 193 k-points): 60 s to 2.0 min each on 16 vCPUs (Intel Xeon).", "BoltzTraP2, band interpolation and Boltzmann transport, 3 runs (30 atoms, 10 bands): from 18 s to 21 s (both of those: 711 irreducible k-points) on 4 vCPUs (Intel Xeon), summing to 60 s.", "BoltzTraP2, band interpolation and search for valleys (30 atoms, 10 bands, 331 irreducible k-points): 3 s on 4 vCPUs (Intel Xeon).", "Together these used 85 vCPU-minutes."]}}